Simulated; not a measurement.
{"formula": "Mg3MoN4", "space_group": "C2/m", "property": "lattice thermal conductivity", "of": {"temperature_K": 300}, "method": {"name": "the phonons' Boltzmann equation with three-phonon, four-phonon and isotope scattering, and wave-like tunnelling between branches, on forces from r²SCAN", "program": "The DFT code, phono3py 4.13 and FourPhonon 1.3, with our own scripts for the force constants", "known_error": "In our test of r²SCAN near 300 K on 44 crystals that are bonded in three dimensions, it lay typically 13% above single crystals' measured values and 50% above polycrystals', and one in ten was off by a factor of 2."}, "notes": ["The crystal is taken as perfectly ordered, and any mixing of its elements on one kind of site, as in a solid solution, would usually lower the conductivity, and greatly if their masses differ widely.", "The conductivity is a mean over directions, for the perfect lattice as it is at 0 K, whether or not that survives to this temperature.", "The force constants were fitted to the forces in 86 randomly displaced supercells, with Born charges found by perturbation theory with r²SCAN.", "The strongest bonds set the cubic forces' share, which says little of a loosely held atom.", "The carriers' medians are weighted by the heat that each mode carries, and that of the free path needn't be the product of the other two. These medians follow whichever modes still carry the heat, so more scattering can raise them.", "Branches are counted from the lowest at each wavevector.", "The phonons' mesh has 490 wavevectors, and a listed mode's share of the heat is that of all its equivalent wavevectors together. The modes nearest Γ also stand for the longer waves that the mesh misses, so their shares, and those of the lowest frequencies, depend on the mesh.", "Tunnelling between branches is in the conductivity, and is left out of the shares of the heat and of the medians.", "The grains' walls are taken to scatter every phonon. The values by axis within one grain have the bulk crystal's tunnelling.", "An element's sites are numbered in the order in which the structure lists them.", "Wavevectors q are in the reciprocal axes of the conventional cell.", "The remaining notes are on the crystal's structure and ground state.", "The gap in r²SCAN is typically 20 to 30% too narrow, by our tests."], "caution": "The crystal's structure or ground state is in some doubt; see the notes after the results.", "values": {"conductivity_W_per_m_K": 18, "conductivity_by_axis_W_per_m_K": {"a": 20, "b": 17, "c": 18}, "principal_conductivities_W_per_m_K": [17, 17, 20], "isotopically_pure_conductivity_W_per_m_K": 19, "conductivity_in_100_nm_grains_W_per_m_K": 8.8, "conductivity_by_axis_within_one_100_nm_grain_W_per_m_K": {"a": 11, "b": 7.8, "c": 7.9}, "frequency_below_which_heat_is_carried_in_100_nm_grains_cm-1": {"50%": 108, "90%": 264}, "percent_of_heat_by_the_lowest_three_branches_in_100_nm_grains": 69, "lattice_thermal_diffusivity_mm2_per_s": 7.5, "isochoric_heat_capacity_MJ_per_m3_K": 2.43, "heat_carriers": {"median_free_path_nm": 110, "median_speed_km_per_s": 4.1, "median_lifetime_ps": 21, "percent_of_heat_capacity_that_carries_half_the_heat": 0.66}, "frequency_below_which_heat_is_carried_cm-1": {"50%": 78, "90%": 172}, "percent_of_heat_by_frequency_cm-1": {"0 to 50": 27, "50 to 100": 40, "100 to 150": 19, "150 to 200": 6, "200 to 250": 2, "250 to 300": 2, "over 300": 4}, "percent_of_heat_by_branch": {"1": 31, "2": 36, "3": 17, "4": 4, "5": 2, "6": 1, "7 to 48": 8}, "modes_that_carry_the_most_heat": [{"branch": 1, "at": "q = (0, 1/7, 0)", "equivalent_wavevectors": 2, "frequency_cm-1": 25, "speed_km_per_s": 3.7, "lifetime_ps": 450, "percent_of_heat": 4.9}, {"branch": 1, "at": "q = (0, 0, 1/7)", "equivalent_wavevectors": 2, "frequency_cm-1": 27, "speed_km_per_s": 3.4, "lifetime_ps": 330, "percent_of_heat": 3.8}, {"branch": 2, "at": "q = (0, 1/7, 0)", "equivalent_wavevectors": 2, "frequency_cm-1": 35, "speed_km_per_s": 5.2, "lifetime_ps": 130, "percent_of_heat": 2.9}, {"branch": 3, "at": "q = (0, 0, 1/7)", "equivalent_wavevectors": 2, "frequency_cm-1": 60, "speed_km_per_s": 7.5, "lifetime_ps": 47, "percent_of_heat": 2.6}, {"branch": 2, "at": "q = (1/5, 0, 0)", "equivalent_wavevectors": 2, "frequency_cm-1": 38, "speed_km_per_s": 5.2, "lifetime_ps": 100, "percent_of_heat": 2.5}, {"branch": 2, "at": "q = (0, 0, 1/7)", "equivalent_wavevectors": 2, "frequency_cm-1": 40, "speed_km_per_s": 5.2, "lifetime_ps": 86, "percent_of_heat": 2.3}, {"branch": 2, "at": "q = (0, 1/7, 1/7)", "equivalent_wavevectors": 4, "frequency_cm-1": 53, "speed_km_per_s": 5.2, "lifetime_ps": 51, "percent_of_heat": 2.2}, {"branch": 2, "at": "q = (1/5, 1/7, 0)", "equivalent_wavevectors": 4, "frequency_cm-1": 46, "speed_km_per_s": 4.8, "lifetime_ps": 57, "percent_of_heat": 2.0}], "heat_capacity_weighted_anharmonic_linewidth_percent_of_frequency": 1.2, "cubic_forces_at_classical_thermal_displacements_percent_of_harmonic": 14, "four_phonon_percent_of_heat_carrying_phonons_scattering": 4, "tunnelling_percent_of_conductivity": 2}, "structure": {"cell": {"a": 9.08, "b": 7.12, "c": 6.028, "beta": 90.48}, "sites": [["Mg", "4i", 0.1138, 0, 0.3238], ["Mg", "8j", 0.1175, 0.2678, 0.8317], ["Mo", "4i", 0.3316, 0, 0.6696], ["N", "4i", 0.1247, 0, 0.682], ["N", "4i", 0.3568, 0, 0.3663], ["N", "8j", 0.1234, 0.2755, 0.18]], "relaxed_in": "r²SCAN", "starting_structure": "a calculated one from the Materials Project"}, "ground_state": {"method": "r²SCAN", "program": "dft", "energy_above_hull_meV_per_atom": 30, "magnetic_order": "none"}, "notes_on_the_results": {"notes": ["The direction of the lowest principal value lies along b.", "The conductivity would be 4% higher without four-phonon scattering, and unchanged in the relaxation-time approximation.", "Our own correction for the longest sound waves, which phono3py's mesh samples poorly, gives 16% of the conductivity.", "Tunnelling isn't calculated again for the mean values without four-phonon scattering, with one isotope of each element and in grains, but is held at 0.44 W/(m K).", "By the fitted force constants, the lowest optical mode at Γ is 129 cm⁻¹, moving the atoms mostly along b, with 40% of its kinetic energy on Mo, 35% on Mg (20% on Mg2 and 15% on Mg1) and 25% on N (16% on N3); and the lowest mode of the waves that double the cell, at q = (0, 0, 1/2), is 75 cm⁻¹, moving the atoms mostly along b, with 44% of its kinetic energy on Mo, 31% on Mg (19% on Mg2 and 12% on Mg1) and 25% on N (13% on N3).", "A separate calculation of its harmonic spectrum, by frozen waves, found no imaginary mode at its own wavevectors.", "The remaining notes are on the crystal's structure and ground state.", "The crystal lies 30 meV per atom above another structure of this formula, one from the Materials Project in space group Pmn2_1."]}, "run_times": {"this_property": ["Drawing of randomly displaced supercells: 2 s on 4 vCPUs (Intel Xeon).", "r²SCAN single point, 66 runs: from 7 s (64 atoms, 6 k-points) to 23 s (80 atoms, 9 k-points) on 16 vCPUs, summing to 14 min.", "r²SCAN single point, 24 runs: from 11 s (48 atoms, 4 k-points) to 28 s (64 atoms, 4 k-points) on 4 vCPUs (AMD EPYC), summing to 7.6 min.", "r²SCAN DFPT permittivity and Born charges with their ground state (16 atoms, 90 k-points, further k-points of its own for the field's response): 16 s on 16 vCPUs (AMD EPYC).", "phono3py and FourPhonon, phonon Boltzmann transport with three-phonon scattering and randomly sampled four-phonon processes, after a fit of force constants to given forces (16 atoms, 490 three-phonon q-points): 5.0 min on 16 vCPUs (AMD EPYC).", "Together these used 5.7 vCPU-hours."]}}